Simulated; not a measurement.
{"formula": "CsGdS2", "space_group": "P6_3/mmc", "property": "Bader charges", "method": {"name": "r²SCAN+rVV10, with Bader's analysis of the density", "program": "our DFT code", "known_error": "In our tests on over 100 crystals, our DFT code's and VASP's mean charges of an element differed by 0.01 e in the median, and by about 0.3 e at most, in perchlorates, where our DFT code's match a calculation with all the electrons."}, "notes": ["A Bader charge is not an oxidation state: in a salt it's usually smaller, and in an alloy it also counts how the atoms share the space.", "Our own script averages the atoms' charges, and gives any maximum of the density on a bond between two like atoms of a non-metal or metalloid to those atoms.", "The remaining notes are on the crystal's structure and ground state.", "The gap in r²SCAN+rVV10 is typically 20 to 30% too narrow, by our tests.", "r²SCAN+rVV10 can choose the wrong magnetic order, or give one to a crystal that really has none."], "structure": {"cell": {"a": 4.104, "c": 16.028}, "sites": [["Cs", "2c", "1/3", "2/3", 0.25], ["Gd", "2a", 0, 0, 0], ["S", "4f", "1/3", "2/3", 0.5924]], "relaxed_in": "r²SCAN+rVV10", "starting_structure": "a measured one from the Crystallography Open Database"}, "values": {"mean_charges_e": {"Cs": 0.78, "Gd": 1.94, "S": -1.36}, "mean_basin_volumes_Å3": {"Cs": 35.3, "Gd": 17.0, "S": 32.3}}, "ground_state": {"method": "r²SCAN+rVV10", "program": "our DFT code", "energy_above_hull_meV_per_atom": 0, "magnetic_order": "antiferromagnetic"}, "run_times": {"this_property": ["Our DFT code, r²SCAN+rVV10 single point with Bader charges (16 atoms, 150 k-points, spin-polarised): 38 s on 16 vCPUs (AMD EPYC)."]}}